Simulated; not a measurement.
{"formula": "La3CuO6", "space_group": "P2/m", "property": "orbital make-up of the electronic states", "method": {"name": "r²SCAN, with Löwdin's projections of the states", "program": "our DFT code", "known_error": "In our tests on 61 crystals, our DFT code and VASP agreed within 0.05 eV on a centre and 1 point on a share nine times in ten, but another choice of orbitals often changes a share by 10 to 60% of itself, and typically moves a centre by 0.1 eV, or by 0.3 for an early metal's d and 0.7 for a metal's p."}, "notes": ["Our DFT code projects the states on free atoms' orbitals, made orthogonal by Löwdin's method, and our own script averages over energy, so counts and shares are approximate.", "A shell's centre is the mean energy of the middle 80% of its filled states, over all its element's atoms, and its marks are the means around their 10% and 90% points. Its count includes its share of the bonds, so a formally empty shell has one too.", "What a shell has below the lowest energy that is counted, as in the 2s bands of N, O and F, is left out, so its count can be short.", "Energies are from the valence-band top, and states are counted down to −12 eV. A shell may have gaps between its marks, so its centre is a mean and needn't be a level. Weight in a distant band can pull a mark far out, and the centre too.", "The shares of the highest filled and the lowest empty state are means over any states that are degenerate with them. Those within 0.3 eV can differ, since a flatter band nearby can outweigh that state.", "The rest of the states lies in shells that aren't named, such as most elements' outer s, or in no orbital, as between the atoms. Most metals' empty p shells aren't projected on, so their neighbours' counts and shares take in part of that weight.", "The d shell of La is wide enough to take in part of the neighbours' states, so its weight in the filled states can be too high.", "The f shell of La is empty in the free atom, so its count is mixed in from other states, and its weight in the filled states depends much on the projection.", "The remaining notes are on the crystal's structure and ground state.", "In our tests on oxides and fluorides of Cu or Ag that is beyond divalent, the gap in r²SCAN was typically 45 to 65% narrower than HSE06's, which may itself be too wide."], "values": {"filled_shells": {"La 5d": {"electrons_per_atom": 1.2, "centre_eV": -2.17, "lower_mark_eV": -3.8, "upper_mark_eV": -0.9}, "La 4f": {"electrons_per_atom": 0.2, "centre_eV": -1.2, "lower_mark_eV": -2.8, "upper_mark_eV": -0.4}, "Cu 3d": {"electrons_per_atom": 9.0, "centre_eV": -3.01, "lower_mark_eV": -4.6, "upper_mark_eV": -0.9}, "O 2p": {"electrons_per_atom": 4.8, "centre_eV": -1.71, "lower_mark_eV": -3.8, "upper_mark_eV": -0.5}}, "shares_within_0.3_eV_of_the_valence_band_top_percent": {"O 2p": 84, "Cu 3d": 8, "La 4f": 2, "La 5d": 2, "the rest": 3}, "shares_within_0.3_eV_of_the_conduction_band_bottom_percent": {"O 2p": 47, "Cu 3d": 36, "La 5d": 7, "La 4f": 2, "the rest": 8}, "shares_of_the_highest_filled_state_percent": {"O 2p": 87, "Cu 3d": 7, "La 5d": 1, "La 4f": 1, "the rest": 3}, "shares_of_the_lowest_empty_state_percent": {"O 2p": 44, "Cu 3d": 37, "La 5d": 9, "La 4f": 1, "the rest": 8}}, "structure": {"cell": {"a": 3.983, "b": 5.605, "c": 6.849, "beta": 103.64}, "sites": [["La", "1a", 0, 0, 0], ["La", "2n", 0.3857, 0.5, 0.7191], ["Cu", "1c", 0, 0, 0.5], ["O", "2j", 0.5, 0.2546, 0], ["O", "4o", 0.1296, 0.237, 0.3439]], "relaxed_in": "r²SCAN", "starting_structure": "a calculated one, made by putting other elements into a structure from the Materials Project or the Crystallography Open Database and relaxing it with the learned potential PET-OMat"}, "ground_state": {"method": "r²SCAN", "program": "our DFT code", "energy_above_hull_meV_per_atom": 2, "magnetic_order": "none"}, "notes_on_the_results": {"notes": ["The remaining notes are on the crystal's structure and ground state.", "The crystal's relaxation began in space group P-1 with 10 atoms in the primitive cell, and ended within 0.03 Å of the higher symmetry of space group P2/m."]}, "run_times": {"this_property": ["Our DFT code, r²SCAN single point with density of states (10 atoms, 140 k-points, 1,260-point k-mesh for the density of states): 27 s on 16 vCPUs (Intel Xeon)."]}}